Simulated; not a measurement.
{"formula": "Cu2ZnSiS4", "space_group": "Pmn2_1", "property": "Seebeck coefficient against doping and temperature", "of": {"carriers": "electrons"}, "method": {"name": "Boltzmann equation at a constant relaxation time, on r²SCAN's bands with spin–orbit coupling", "program": "The DFT code and BoltzTraP2 26.3.1", "known_error": "In our only tests with gaps over 1 eV in r²SCAN, on three oxides and TiCoSb, whose gaps reach 2.2 eV, it fell short of all 14 measured coefficients, typically by a third."}, "notes": ["BoltzTraP2 interpolated the bands from 129 k-points that symmetry leaves distinct, and misses further points near the edges by about 1 meV.", "Each mass is that of one parabolic band with as many electrons and the same conductivity or Seebeck coefficient.", "The values without an axis are for grains of all orientations side by side.", "While one sign of carrier conducts, the coefficient depends on how the relaxation time changes with energy, and not on its length. The second set of values has scattering in proportion to the density of states, which in doped crystals missed measurements by more, nearly always falling short, and sometimes had the wrong sign.", "Doping only moves the Fermi level in the static crystal's bands, which is crude at 10²¹ per cm³. Phonon drag and polarons are left out, and whether the crystal can be so doped or so heated isn't calculated.", "The remaining notes are on the crystal's structure and ground state.", "r²SCAN puts Cu's and Ag's filled d levels too high, so such a compound's gap is typically 0.6 to 1.1 eV too narrow, and can close."], "caution": "Some of these results are doubtful; see the notes after them.", "structure": {"cell": {"a": 7.311, "b": 6.411, "c": 6.116}, "sites": [["Cu", "4b", 0.248, 0.1718, 0], ["Zn", "2a", 0, 0.3482, 0.4907], ["Si", "2a", 0, 0.6703, 0.9897], ["S", "2a", 0, 0.3554, 0.8739], ["S", "2a", 0, 0.6803, 0.3405], ["S", "4b", 0.2371, 0.8341, 0.8712]], "relaxed_in": "r²SCAN", "starting_structure": "a measured one from the Crystallography Open Database"}, "values": {"net_doping_per_cm3": [1e+18, 1e+19, 1e+20, 1e+21], "seebeck_coefficient_microvolt_per_K": {"300 K": [-326, -148, -62, -49], "600 K": [-439, -252, -139, -88], "900 K": [-549, -358, -212, -119]}, "seebeck_coefficient_with_scattering_by_density_of_states_microvolt_per_K": {"300 K": [-272, -102, 15, -10], "600 K": [-360, -171, -16, 0], "900 K": [-426, -232, -62, 4]}, "seebeck_coefficient_by_axis_microvolt_per_K": {"a": {"300 K": [-330, -152, -73, -55], "600 K": [-455, -269, -163, -99], "900 K": [-580, -389, -241, -131]}, "b": {"300 K": [-324, -145, -51, -30], "600 K": [-427, -238, -112, -54], "900 K": [-516, -324, -171, -78]}, "c": {"300 K": [-322, -142, -49, -39], "600 K": [-423, -234, -110, -68], "900 K": [-514, -323, -173, -97]}}, "conductivity_over_relaxation_time_1e18_per_ohm_m_s": {"300 K": [0.1, 0.97, 7.7, 47], "600 K": [0.09, 0.87, 7.0, 45], "900 K": [0.072, 0.71, 6.1, 41]}, "conductivity_over_relaxation_time_by_axis_1e18_per_ohm_m_s": {"a": {"300 K": [0.13, 1.3, 12, 98], "600 K": [0.13, 1.3, 11, 94], "900 K": [0.11, 1.1, 11, 88]}, "b": {"300 K": [0.077, 0.73, 5.2, 20], "600 K": [0.065, 0.63, 4.5, 19], "900 K": [0.048, 0.46, 3.6, 16]}, "c": {"300 K": [0.092, 0.87, 5.8, 24], "600 K": [0.076, 0.73, 5.0, 22], "900 K": [0.055, 0.53, 4.0, 20]}}, "undoped_seebeck_coefficient_microvolt_per_K": {"900 K": -707}, "undoped_seebeck_coefficient_with_scattering_by_density_of_states_microvolt_per_K": {"900 K": -982}, "undoped_seebeck_coefficient_by_axis_microvolt_per_K": {"a": {"900 K": -672}, "b": {"900 K": -830}, "c": {"900 K": -682}}, "undoped_conductivity_over_relaxation_time_1e18_per_ohm_m_s": {"900 K": 8.9e-05}, "undoped_conductivity_over_relaxation_time_by_axis_1e18_per_ohm_m_s": {"a": {"900 K": 0.00014}, "b": {"900 K": 5.5e-05}, "c": {"900 K": 6.8e-05}}, "undoped_carriers_of_each_sign_per_cm3": {"900 K": 1000000000000000.0}, "fermi_level_above_the_conduction_band_bottom_eV": {"300 K": [-0.03, 0.05, 0.23, 0.45], "600 K": [-0.12, 0.01, 0.19, 0.43], "900 K": [-0.26, -0.08, 0.13, 0.4]}, "conductivity_mass_in_electron_masses": {"300 K": [0.28, 0.29, 0.37, 0.6], "600 K": [0.31, 0.32, 0.4, 0.63], "900 K": [0.39, 0.4, 0.46, 0.68]}, "seebeck_mass_in_electron_masses": {"300 K": [0.27, 0.28, 0.46, 1.6], "600 K": [0.33, 0.34, 0.59, 1.5], "900 K": [0.51, 0.54, 0.77, 1.5]}, "highest_power_factor_over_relaxation_time_1e10_W_per_m_K2_s": {"300 K": 12, "600 K": 34, "900 K": 58}, "doping_at_that_power_factor_per_cm3": {"300 K": 8e+20, "600 K": 9e+20, "900 K": 1e+21}, "seebeck_coefficient_at_that_power_factor_microvolt_per_K": {"300 K": -55, "600 K": -93, "900 K": -119}, "with_a_coefficient_of_at_least_100_microvolt_per_K": {"highest_power_factor_over_relaxation_time_1e10_W_per_m_K2_s": {"300 K": 2.1, "600 K": 34}, "doping_at_that_power_factor_per_cm3": {"300 K": 1e+19, "600 K": 7e+20}, "seebeck_coefficient_at_that_power_factor_microvolt_per_K": {"300 K": -133, "600 K": -101}}, "gap_of_these_bands_eV": 1.78}, "ground_state": {"method": "r²SCAN", "program": "dft", "energy_above_hull_meV_per_atom": 0, "magnetic_order": "none"}, "notes_on_the_results": {"notes": ["The bands have a gap of 1.79 eV, against a gap of 1.79 eV without spin–orbit coupling.", "Within 0.3 eV of their bottom, the conduction bands have minima at Γ (one valley) and at a point near k = (0, 0, 0.38) (2 valleys, 0.25 eV higher). Here k is in the reciprocal axes of the conventional cell. Valleys with a barrier of under 15 meV between them count as one.", "The undoped values hang on the gap, and the coefficient above all on the assumption that electrons and holes have the same relaxation time. At 900 K they hold only for a perfect crystal, since a real one's defects can outnumber so few carriers. At 900 K the coefficient can be tens of μV/K off, since the sums count no state over 18 kT from the Fermi level. At 300 and 600 K the gap is too wide for the sums to give them.", "The highest power factor is sought among the dopings of 10¹⁷ to 10²¹ per cm³ that give the coefficient the carriers' own sign, and leave the Fermi level within 0.5 eV of the gap. At 900 K it is still rising at one of those limits. At 300 and 600 K its coefficient is under 100 μV/K in size, so the carriers' own conduction of heat would leave a poor thermoelectric."]}, "run_times": {"this_property": ["r²SCAN+SOC single point with band energies, 3 runs (16 atoms, 36 k-points): from 42 s (bands at 26 k-points) to 1.9 min (bands at 36 k-points) on 16 vCPUs, summing to 4.3 min.", "BoltzTraP2, band interpolation and Boltzmann transport (16 atoms, 28 bands, 129 irreducible k-points): 6 s on 4 vCPUs (Intel Xeon).", "BoltzTraP2, band interpolation and search for valleys (16 atoms, 28 bands, 129 irreducible k-points): 3 s on 4 vCPUs (Intel Xeon).", "Together these used 70 vCPU-minutes."]}}